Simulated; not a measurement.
{"formula": "Mn6Ge2B", "space_group": "P-62m", "property": "magnetic moments under pressure", "method": {"name": "r²SCAN, from cells of slightly less and more volume with the shape and atoms relaxed, at 0 K", "program": "dft", "known_error": "In our tests of r²SCAN on three strongly magnetic metals, the net moment's fall with pressure was within 12% of the measured one in two of them, but three times too small in YFe₂, and in 29 crystals whose d ln m/d ln V was 1 or more, another meta-GGA found no magnetic order in half, and typically differed by a factor of two in the rest."}, "notes": ["r²SCAN can give V, Cr or Mn moments that are too large, or that the real metal lacks, and may then make it far too soft. In one test, on ten metals in which a third or more of the atoms were of those elements and had at least 1 μB, three bulk moduli were 24 to 43% below the measured ones, and the rest within 18%.", "The remaining notes are on the crystal's structure and ground state.", "r²SCAN can give a metal moments that are too large, or that the real one lacks, and can choose the wrong order.", "r²SCAN's large moments on Mn made several metals' volumes over 5% too large in our tests."], "caution": "Some of these results are doubtful; see the notes after them.", "values": {"log_moment_slope_with_log_volume": 0.67, "hydrostatic_bulk_modulus_GPa": 123}, "structure": {"cell": {"a": 6.468, "c": 3.176}, "sites": [["Mn", "3f", 0.2347, 0, 0], ["Mn", "3g", 0.6109, 0, 0.5], ["Ge", "2c", "1/3", "2/3", 0], ["B", "1b", 0, 0, 0.5]], "relaxed_in": "r²SCAN", "starting_structure": "a guess, made by putting other elements into another crystal's structure, and relaxing or resizing it with learned potentials"}, "ground_state": {"method": "r²SCAN", "program": "dft", "energy_above_hull_meV_per_atom": 21, "magnetic_order": "ferromagnetic"}, "notes_on_the_results": {"notes": ["With 2% less and more volume (steps of 0.02 in ln V), and the shape and atoms relaxed, in the same magnetic order, the pressure changes by +2.52 and −2.41 GPa, which is a bulk modulus of 123 GPa. Each 1% of volume changes a by 0.27% and c by 0.47%.", "The integral of the spin density's size, which is 2.34 μB per atom, changes by −1.43% when squeezed and by +1.27% when stretched, so d ln m/d ln V is 0.67. The net moment changes by −0.233 and +0.186 μB per formula unit.", "Its elastic constants give a hydrostatic bulk modulus of 115 GPa instead, so the modulus and any slopes are rough."]}, "run_times": {"this_property": ["r²SCAN relaxation in a fixed cell, 5 runs (9 atoms, 1,024 k-points, spin-polarised): from 16 s (1 step) to 34 s (4 steps) on 16 vCPUs (AMD EPYC), summing to 2.1 min."]}}